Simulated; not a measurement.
{"formula": "Li5Ni3Ti2O10", "space_group": "P-1", "property": "Bader charges", "method": {"name": "r²SCAN+U (U = 2.4 eV on Ni and 1.4 eV on Ti), with Bader's analysis of the density", "program": "our DFT code", "known_error": "In our tests on over 100 crystals, our DFT code's and VASP's mean charges of an element differed by 0.01 e in the median, and by about 0.3 e at most, in perchlorates, where our DFT code's match a calculation with all the electrons."}, "notes": ["Sites are numbered by element in the order of the structure's list, and are given only where an element's atoms differ by 0.05 e or more.", "A Bader charge is not an oxidation state: in a salt it's usually smaller, and in an alloy it also counts how the atoms share the space.", "Our own script averages the atoms' charges, and gives any maximum of the density on a bond between two like atoms of a non-metal or metalloid to those atoms.", "The remaining notes are on the crystal's structure and ground state.", "In our tests on oxides of divalent Mn or Ni, the gap in r²SCAN with a U was mostly too narrow, by up to 1.8 eV.", "r²SCAN+U can choose the wrong magnetic order, or give one to a crystal that really has none."], "caution": "The crystal's structure or ground state is in some doubt; see the notes after the results.", "structure": {"cell": {"a": 5.053, "b": 5.087, "c": 7.659, "alpha": 108.74, "beta": 101.26, "gamma": 100.74}, "sites": [["Li", "1a", 0, 0, 0], ["Li", "2i", 0.092, 0.1964, 0.7049], ["Li", "2i", 0.2787, 0.5984, 0.1034], ["Ni", "1f", 0.5, 0, 0.5], ["Ni", "2i", 0.1969, 0.3936, 0.3994], ["Ti", "2i", 0.3946, 0.7828, 0.8068], ["O", "2i", 0.063, 0.6091, 0.8424], ["O", "2i", 0.1764, 0.8047, 0.5581], ["O", "2i", 0.279, 0.0127, 0.2709], ["O", "2i", 0.3637, 0.1767, 0.9583], ["O", "2i", 0.4512, 0.4166, 0.6554]], "relaxed_in": "r²SCAN+U (U = 2.4 eV on Ni and 1.4 eV on Ti)", "starting_structure": "a calculated one from the Materials Project"}, "values": {"mean_charges_e": {"Li": 0.9, "Ni": 1.34, "Ti": 2.34, "O": -1.32}, "charges_of_unlike_sites_e": {"Ni1": 1.43, "Ni2": 1.29, "O1": -1.36, "O2": -1.28, "O3": -1.29, "O4": -1.36, "O5": -1.32}, "mean_basin_volumes_Å3": {"Li": 2.9, "Ni": 8.1, "Ti": 6.7, "O": 12.4}}, "ground_state": {"method": "r²SCAN+U", "program": "our DFT code", "energy_above_hull_meV_per_atom": 18, "magnetic_order": "ferromagnetic", "kind_of_order_is_decided_in_this_method": false}, "notes_on_the_results": {"notes": ["The remaining notes are on the crystal's structure and ground state.", "The magnetic order is undecided, since the lowest states are too close to rank with confidence.", "The gap depends on the order: in r²SCAN+U and on the same k-points, another state, with opposed spins and no net moment, has a gap that is 0.17 eV wider."]}, "run_times": {"this_property": ["Our DFT code, r²SCAN+U single point with Bader charges (20 atoms, 270 k-points, spin-polarised): 89 s on 16 vCPUs (Intel Xeon)."]}}